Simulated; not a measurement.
{"formula": "PuOBr", "space_group": "P4/nmm", "property": "magnetic ordering temperature, exchange couplings and magnons", "method": {"name": "r²SCAN+U (U = 1 eV on Pu) fit to collinear orders' energies, with a classical Monte Carlo", "program": "The DFT code and UppASD 6.0.2", "known_error": "Our tests had too few crystals with such spins to give its error."}, "notes": ["These values belong to the calculated collinear order, which may well not be the real one, and another order would have others.", "The couplings are from the energies of collinear orders, with the relaxed crystal held. 14 runs were made, in cells of up to 24 atoms. The k-meshes have 16 to 64 points. The order's distortion, which is averaged out of the structure, is left out of these runs too. It lowers the calculated order, so the model can understate that order's stability and its ordering temperature.", "The Curie–Weiss temperature is much rougher than an ordering temperature, and can have the wrong sign where couplings compete.", "With the same couplings, quantum spins S would have mean-field and Curie–Weiss temperatures (S + 1)/S times as large as these classical ones.", "With a U the couplings and magnons may still be too strong. Classical spins order too low, which can hide that in the temperature.", "The remaining notes are on the crystal's structure and ground state.", "r²SCAN+U can choose the wrong magnetic order, or give one to a crystal that really has none."], "caution": "Some of these results are doubtful; see the notes after them.", "structure": {"origin_choice": 2, "cell": {"a": 3.982, "c": 8.322}, "sites": [["Pu", "2c", 0.25, 0.25, 0.1472], ["O", "2a", 0.75, 0.25, 0], ["Br", "2c", 0.25, 0.25, 0.6618]], "relaxed_in": "r²SCAN+U (U = 1 eV on Pu)", "starting_structure": "a measured one from the Crystallography Open Database"}, "values": {"curie_temperature_K": null}, "ground_state": {"method": "r²SCAN+U", "program": "dft", "energy_above_hull_meV_per_atom": 0, "magnetic_order": "ferromagnetic", "kind_of_order_is_decided_in_this_method": false}, "notes_on_the_results": {"notes": ["The fit is too poor for any of the figures below to be given as a value. Such a misfit comes from couplings of more than two spins, from orbitals that are filled differently in different orders, or from longer couplings than could be fitted.", "They are fitted to E = −Σ J e·e over pairs of unit vectors, so a positive J favours parallel spins. There are 5 couplings, out to 6.8 Å, which take in those of longer bonds. Of the couplings, 4 are too small to tell from none, and taken as none. The fit misses the energies by 1.4 meV per spin, where those energies span 3.5 meV per spin. The spins are Pu 5.0 μB, by the orders' net moments. Spin–orbit coupling is left out, and the functional describes the f moments of Pu badly, so what follows may be far from the truth.", "The chief couplings in meV, each with the first atom's number of such neighbours: Pu–Pu −0.33 (4 at 3.98 Å).", "All of one atom's couplings add up to: Pu −1.33 meV.", "Cooled in UppASD, the model ends in a spiral or canted state, 1.3 meV per spin below this order. In that state the Pu–Pu pairs at 3.98 Å that are parallel in this order have a mean cosine of −1.00. The gain is under twice what the fit misses its own energies by, so it doesn't show which state is really lower.", "In a classical Monte Carlo (UppASD) the cooled state orders at 2.2 K, against 5.1 K in mean field. That state isn't the collinear order that was calculated. In one direction its order has next to no stiffness, since its layers or chains are hardly coupled or since couplings cancel, and a lone layer or chain of such spins never quite orders. So the Monte Carlo's figure is only an estimate: the temperature at which the order spreads across the finite sample that was simulated, or across one of its layers. Whether and where the real crystal orders would depend on its anisotropy and on quantum fluctuations, which are left out. The Curie–Weiss temperature is −5.1 K.", "The remaining notes are on the crystal's structure and ground state.", "Its volume ends 8% larger and its cell's c ends 10% longer than in the measured structure from which it began, which is beyond the usual error.", "The ground state's moments on plutonium are the spins alone, without the orbital moments that spin–orbit coupling brings. The real moments on plutonium, and their order, may be quite different, or they may vanish.", "The magnetic order is undecided, since the lowest states are too close to rank with confidence.", "An order of the f orbitals shifts atoms by up to 0.05 Å, which is averaged out in the structure that is given."]}, "run_times": {"this_property": ["r²SCAN+U single point, 13 runs (spin-polarised): from 40 s (6 atoms, 64 k-points) to 25 min (24 atoms, 16 k-points) on 4 vCPUs (AMD EPYC), summing to 77 min.", "r²SCAN+U single point (24 atoms, 16 k-points, spin-polarised): 7.9 min on 16 vCPUs (AMD EPYC).", "r²SCAN+U single point, with its SCF unconverged (24 atoms, 16 k-points, spin-polarised): 7.3 min on 4 vCPUs (AMD EPYC).", "UppASD, classical Heisenberg Monte Carlo temperature scan with the model's ground state (2 spins and 4 couplings per cell, supercells of some thousands of spins): 78 s on 16 vCPUs (AMD EPYC).", "Together these used 8.1 vCPU-hours."]}}